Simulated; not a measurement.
{"formula": "C12H11Cl2N5O2", "space_group": "P-1", "property": "electric field gradients and quadrupole couplings", "method": {"name": "r²SCAN+rVV10", "program": "dft", "known_error": "In our tests on 74 crystals, 83 quadrupole couplings of various elements lay typically 10% from the measured ones, and within 25% four times in five, though small ones can be far off."}, "notes": ["The gradients are for atoms at rest. Vzz is the tensor's principal value of largest size. A coupling is the size of eQVzz/h, for the isotope's tabulated quadrupole moment Q (Stone, IAEA, INDC(NDS)-0833, 2021). A site's number counts its element's sites in the structure's order.", "Our tests had no ²H, and no ¹⁴N in a molecule. Where water or a CH₃, NH₃ or NH₄ group turns, a measured coupling is an average, and can be far smaller.", "The remaining notes are on the crystal's structure and ground state.", "In a crystal of molecules, the gap in r²SCAN+rVV10 was typically 35 to 45% narrower than by G₀W₀ in our tests."], "caution": "Some of these results are doubtful; see the notes after them.", "structure": {"cell": {"a": 5.921, "b": 8.228, "c": 14.34, "alpha": 99.48, "beta": 101.34, "gamma": 93.6}, "sites": [["C", "2i", 0.0395, 0.1615, 0.3816], ["C", "2i", 0.0798, 0.909, 0.276], ["C", "2i", 0.1076, 0.1675, 0.6964], ["C", "2i", 0.1313, 0.8603, 0.9126], ["C", "2i", 0.1391, 0.6384, 0.1654], ["C", "2i", 0.1511, 0.9156, 0.5928], ["C", "2i", 0.1534, 0.0751, 0.3169], ["C", "2i", 0.2016, 0.8202, 0.2064], ["C", "2i", 0.2226, 0.0807, 0.6318], ["C", "2i", 0.3472, 0.115, 0.9083], ["C", "2i", 0.3978, 0.4069, 0.1646], ["C", "2i", 0.4391, 0.5371, 0.6882], ["H", "2i", 0.0394, 0.1169, 0.1254], ["H", "2i", 0.0278, 0.4049, 0.8221], ["H", "2i", 0.1528, 0.7291, 0.8952], ["H", "2i", 0.1294, 0.6181, 0.0876], ["H", "2i", 0.1691, 0.296, 0.7246], ["H", "2i", 0.1398, 0.8955, 0.9899], ["H", "2i", 0.3005, 0.1371, 0.2983], ["H", "2i", 0.3692, 0.1418, 0.6123], ["H", "2i", 0.3418, 0.3527, 0.0886], ["H", "2i", 0.3278, 0.5427, 0.6198], ["H", "2i", 0.3994, 0.8892, 0.8355], ["O", "2i", 0.2359, 0.2028, 0.9557], ["O", "2i", 0.4758, 0.8027, 0.121], ["N", "2i", 0.3162, 0.5415, 0.2073], ["N", "2i", 0.316, 0.9511, 0.8838], ["N", "2i", 0.3654, 0.9046, 0.183], ["N", "2i", 0.4191, 0.5796, 0.3021], ["N", "2i", 0.446, 0.647, 0.7707], ["Cl", "2i", 0.135, 0.3659, 0.4296], ["Cl", "2i", 0.2945, 0.8088, 0.5125]], "relaxed_in": "r²SCAN+rVV10", "starting_structure": "a measured one from the Crystallography Open Database"}, "values": {"sites": {"C1": {"Vzz_1e21_V_per_m2": -2.98, "asymmetry": 0.8}, "C2": {"Vzz_1e21_V_per_m2": 2.03, "asymmetry": 0.73}, "C3": {"Vzz_1e21_V_per_m2": 2.82, "asymmetry": 0.07}, "C4": {"Vzz_1e21_V_per_m2": 3.29, "asymmetry": 0.1}, "C5": {"Vzz_1e21_V_per_m2": 3.32, "asymmetry": 0.47}, "C6": {"Vzz_1e21_V_per_m2": -3.1, "asymmetry": 0.7}, "C7": {"Vzz_1e21_V_per_m2": 2.63, "asymmetry": 0.29}, "C8": {"Vzz_1e21_V_per_m2": 2.48, "asymmetry": 0.39}, "C9": {"Vzz_1e21_V_per_m2": 2.7, "asymmetry": 0.33}, "C10": {"Vzz_1e21_V_per_m2": -2.72, "asymmetry": 0.36}, "C11": {"Vzz_1e21_V_per_m2": -2.57, "asymmetry": 0.2}, "C12": {"Vzz_1e21_V_per_m2": -2.14, "asymmetry": 0.56}, "H1": {"Vzz_1e21_V_per_m2": 2.72, "asymmetry": 0.07, "isotope": "2H", "quadrupole_coupling_size_MHz": 0.188, "highest_NQR_line_MHz": 0.144}, "H2": {"Vzz_1e21_V_per_m2": 2.75, "asymmetry": 0.05, "isotope": "2H", "quadrupole_coupling_size_MHz": 0.19, "highest_NQR_line_MHz": 0.145}, "H3": {"Vzz_1e21_V_per_m2": 2.82, "asymmetry": 0.07, "isotope": "2H", "quadrupole_coupling_size_MHz": 0.195, "highest_NQR_line_MHz": 0.15}, "H4": {"Vzz_1e21_V_per_m2": 2.73, "asymmetry": 0.06, "isotope": "2H", "quadrupole_coupling_size_MHz": 0.189, "highest_NQR_line_MHz": 0.144}, "H5": {"Vzz_1e21_V_per_m2": 2.93, "asymmetry": 0.08, "isotope": "2H", "quadrupole_coupling_size_MHz": 0.202, "highest_NQR_line_MHz": 0.156}, "H6": {"Vzz_1e21_V_per_m2": 2.78, "asymmetry": 0.06, "isotope": "2H", "quadrupole_coupling_size_MHz": 0.192, "highest_NQR_line_MHz": 0.147}, "H7": {"Vzz_1e21_V_per_m2": 2.81, "asymmetry": 0.06, "isotope": "2H", "quadrupole_coupling_size_MHz": 0.194, "highest_NQR_line_MHz": 0.149}, "H8": {"Vzz_1e21_V_per_m2": 2.83, "asymmetry": 0.06, "isotope": "2H", "quadrupole_coupling_size_MHz": 0.195, "highest_NQR_line_MHz": 0.149}, "H9": {"Vzz_1e21_V_per_m2": 2.59, "asymmetry": 0.1, "isotope": "2H", "quadrupole_coupling_size_MHz": 0.179, "highest_NQR_line_MHz": 0.139}, "H10": {"Vzz_1e21_V_per_m2": 2.9, "asymmetry": 0.08, "isotope": "2H", "quadrupole_coupling_size_MHz": 0.2, "highest_NQR_line_MHz": 0.154}, "H11": {"Vzz_1e21_V_per_m2": 3.26, "asymmetry": 0.15, "isotope": "2H", "quadrupole_coupling_size_MHz": 0.225, "highest_NQR_line_MHz": 0.178}, "O1": {"Vzz_1e21_V_per_m2": -12.5, "asymmetry": 0.61, "isotope": "17O", "quadrupole_coupling_size_MHz": 7.73, "highest_NQR_line_MHz": 2.18}, "O2": {"Vzz_1e21_V_per_m2": 19.1, "asymmetry": 0.63, "isotope": "17O", "quadrupole_coupling_size_MHz": 11.8, "highest_NQR_line_MHz": 3.32}, "N1": {"Vzz_1e21_V_per_m2": -6.35, "asymmetry": 0.5, "isotope": "14N", "quadrupole_coupling_size_MHz": 3.14, "highest_NQR_line_MHz": 2.75}, "N2": {"Vzz_1e21_V_per_m2": -8.07, "asymmetry": 0.41, "isotope": "14N", "quadrupole_coupling_size_MHz": 3.99, "highest_NQR_line_MHz": 3.4}, "N3": {"Vzz_1e21_V_per_m2": -11.0, "asymmetry": 0.93, "isotope": "14N", "quadrupole_coupling_size_MHz": 5.43, "highest_NQR_line_MHz": 5.34}, "N4": {"Vzz_1e21_V_per_m2": -8.87, "asymmetry": 0.81, "isotope": "14N", "quadrupole_coupling_size_MHz": 4.38, "highest_NQR_line_MHz": 4.18}, "N5": {"Vzz_1e21_V_per_m2": -7.59, "asymmetry": 0.06, "isotope": "14N", "quadrupole_coupling_size_MHz": 3.75, "highest_NQR_line_MHz": 2.87}, "Cl1": {"Vzz_1e21_V_per_m2": 36.1, "asymmetry": 0.19, "Vzz_axis": "towards a neighbouring C", "isotope": "35Cl", "quadrupole_coupling_size_MHz": 71.3, "highest_NQR_line_MHz": 35.9}, "Cl2": {"Vzz_1e21_V_per_m2": 36.0, "asymmetry": 0.16, "Vzz_axis": "towards a neighbouring C", "isotope": "35Cl", "quadrupole_coupling_size_MHz": 71.1, "highest_NQR_line_MHz": 35.7}}}, "ground_state": {"method": "r²SCAN+rVV10", "program": "dft", "energy_above_hull_meV_per_atom": 351, "magnetic_order": "none"}, "notes_on_the_results": {"notes": ["By Löwdin's projections, Cl1's p orbital along the axis of Vzz holds 1.26 electrons, and the two across it 1.93 each on average; Cl2's p orbital along the axis of Vzz holds 1.26 electrons, and the two across it 1.93 each on average. These counts move charge from anions to cations, so they compare only between sites with like neighbours, and to about 0.03 electron. In our tests such counts followed large changes of a gradient, but not always those of about 10%.", "Where the asymmetry is near 1, Vzz's sign and axis say little.", "The remaining notes are on the crystal's structure and ground state.", "Its volume ends 6% smaller than in the measured structure from which it began. The calculation leaves out thermal and zero-point expansion."]}, "run_times": {"this_property": ["r²SCAN+rVV10 single point with electric field gradients (64 atoms, 80 k-points): 25 s on 16 vCPUs (AMD EPYC).", "r²SCAN+rVV10 single point (64 atoms, 80 k-points): 93 s on 16 vCPUs (Intel Xeon).", "Together these used 31 vCPU-minutes."]}}